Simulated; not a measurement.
{"formula": "Ag2CdSiSe2S2", "space_group": "Fmm2", "property": "electronic permittivity and Born charges", "method": {"name": "HSE06 perturbation theory, with the ions held, on the structure from r²SCAN", "program": "dft", "known_error": "In our tests of HSE06 on 19 crystals without moments, the electronic permittivity was typically 2% from the measured one, and at worst 35% too low."}, "notes": ["Those differ slightly, which adds to the error of any difference between the runs, and can by itself fail a check.", "The indices and the reflectance, at normal incidence, hold well below the gap and above the vibrations, and the polarisability is by Clausius and Mossotti's relation. A single permittivity is a mean over directions, and the single index and the reflectance follow from the mean electronic permittivity. The principal indices are listed lowest first, and the birefringence is their spread.", "Tensors have x along a and y in the plane of a and b, and a Born tensor is that of the atom at its site's listed position, with a row for each direction of the field.", "The structure's stability wasn't tested in HSE06.", "The remaining notes are on the crystal's structure and ground state.", "r²SCAN puts Cu's and Ag's filled d levels too high, so such a compound's gap is typically 0.6 to 1.1 eV too narrow, and can close."], "caution": "Some of these results are doubtful; see the notes after them.", "values": {"electronic_permittivity": 5.97, "refractive_index": 2.44, "principal_refractive_indices": [2.397, 2.451, 2.48], "birefringence": 0.083, "reflectance_below_the_gap": 0.176, "electronic_polarisability_Å3_per_formula_unit": 28.5, "electronic_permittivity_tensor": [[5.74, 0, 0], [0, 6.15, 0], [0, 0, 6.01]], "born_charges_e": [{"site": "Ag", "mean": 1.14, "tensor": [[1.06, 0.04, 0], [-0.04, 1.04, 0], [0, 0, 1.33]]}, {"site": "Cd", "mean": 2.35, "tensor": [[2.69, 0, 0], [0, 2.79, 0], [0, 0, 1.58]]}, {"site": "Si", "mean": 2.81, "tensor": [[2.81, 0, 0], [0, 2.91, 0], [0, 0, 2.71]]}, {"site": "Se", "mean": -1.73, "tensor": [[-1.08, 0, 0], [0, -2.49, -0.51], [0, -0.41, -1.61]]}, {"site": "S", "mean": -2.0, "tensor": [[-2.72, 0, 0.58], [0, -1.39, 0], [0.5, 0, -1.87]]}]}, "structure": {"cell": {"a": 7.944, "b": 8.165, "c": 11.811}, "sites": [["Ag", "8b", 0.25, 0.25, 0], ["Cd", "4a", 0, 0, 0.2357], ["Si", "4a", 0, 0, 0.7329], ["Se", "8c", 0, 0.2212, 0.8516], ["S", "8d", 0.2168, 0, 0.6246]], "relaxed_in": "r²SCAN", "starting_structure": "a calculated one from the Open Quantum Materials Database"}, "ground_state": {"method": "r²SCAN", "program": "dft", "energy_above_hull_meV_per_atom": 38, "magnetic_order": "none"}, "notes_on_the_results": {"notes": ["The field's k-mesh was a little too coarse. So HSE06's response is corrected by two thirds of the change that r²SCAN shows from that mesh to a converged one, since HSE06's electronic permittivity changed by about that share in our tests. Uncorrected, the mean electronic permittivity is 5.79.", "Where the gap without exact exchange is narrow or closed, as it is here, HSE06's electronic permittivity can be far off."]}, "run_times": {"this_property": ["HSE06 single point (8 atoms, 45 k-points): 15 s on 16 vCPUs (AMD EPYC).", "HSE06 DFPT permittivity and Born charges with their ground state (8 atoms, 45 k-points): 13 min on 16 vCPUs (AMD EPYC).", "r²SCAN DFPT permittivity and Born charges with their ground state (8 atoms, 45 k-points): 2.4 min on 4 vCPUs (AMD EPYC).", "r²SCAN DFPT permittivity and Born charges with their ground state (8 atoms, 128 k-points, 432-point k-mesh for the density and further k-points of its own for the field's response): 74 s on 16 vCPUs (AMD EPYC).", "Together these used 4.1 vCPU-hours."]}}